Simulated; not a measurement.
{"property": "capture of carriers at a defect's level", "host": "bixbyite In₂O₃", "formula": "In2O3", "space_group": "Ia-3", "defect": "Mg on a site of In next to a vacancy of In", "symbol": "Mg_In–v_In", "level": "(-2/-3)", "lies_on": "site 1 of In's 2 kinds (6 O at a mean 2.18 Å in the crystal) and site 2 of In's 2 kinds (6 O at a mean 2.19 Å in the crystal)", "method": "Every value is calculated by DFT, and not measured, in our plane-wave PAW DFT code. Each is under its method's name: the screened hybrid HSE06; DD-r²SCAN, which is r²SCAN with a share of 1/ε∞ = 0.232 of unscreened exact exchange; the middle-range hybrid HISS; or plain r²SCAN, whose gap is too narrow. The cell has 160 sites, on r²SCAN's lattice, with one mean-value k-point and smooth cutoffs centred on 510 eV (HSE06 and HISS) and 540 eV (DD-r²SCAN and r²SCAN). Each charge's start came from a search of many sites, shapes and spins in r²SCAN and HSE06, on an earlier build. HSE06 relaxed those starts. To find two states that a downhill path joins, one charge's structure is then given the other charge and relaxed. Each method relaxed both states at those spins, and followed each along the line through the minima, with closed shells kept unpolarised. Lower electronic states were searched for at both minima's structures, and not at the other points. The points take a looser SCF tolerance than the default, which moved a test's energy by under 0.2 meV. Where the carrier leaves its orbital on the defect, the difference of the two curves is extended as a straight line. Levels have Kumagai and Oba's correction (Phys. Rev. B 89, 195205), and count from that method's own band edges. The ions beyond the cell are added, as a second vibration that a point charge displaces, to the relaxation energies, Huang–Rhys factors, light, barriers and cross-sections. Cross-sections follow Alkauskas, Yan and Van de Walle (Phys. Rev. B 90, 075202), on each method's anharmonic curves. All take HSE06's electron–phonon coupling with the bands within 26 meV of the edge, uncorrected for the cell's charge, and a point charge's Sommerfeld factor at HSE06's harmonic mean mass. That analysis is by our own code. There is no spin–orbit coupling, dispersion term, vibrational entropy or narrowing of the gap by vibrations.", "lab_check": {"result": "This kind missed most of the marks that were set before it was compared with measurements. Only its levels passed. The figures are HSE06's, mostly for Si, Ge and GaN, and no gate oxide or silicon nitride was checked.", "levels": "Passed in HSE06 and DD-r²SCAN, and missed in the other two. 55 of 57 were found, and missed by 0.13 eV on average (10% of the gap), and by up to 0.67. DD-r²SCAN's missed by 0.13, HISS's by 0.18 and r²SCAN's by 0.28. Differences within a host missed by 0.14 eV, which is 90% of their mean size, though those over 0.2 eV had the right sign in 93% of pairs. The only three in oxides (Ga₂O₃ and ZnO) were all about 0.4 eV too shallow (34 to 71% of their depth). HSE06's gaps of GaN and AlN are 8% too narrow, and the other hybrids' 5 to 16% too wide. Oxides' gaps may be further off.", "relaxation_energies": "Missed. 20 were too large by 0.17 eV on average (53% of the measured mean), as an offset and not a factor, and the other hybrids' were larger still. In GaN about 0.07 eV of that comes from how the measured ones are defined. Changes within a host were good to 28%, and those over 0.1 eV had the right sign in 96% of pairs. Ten phonon energies were 37% too low, largely as they leave out the ions beyond the cell.", "light": "Missed. All 16 energies were too low, by 0.45 eV on average (17%; DD-r²SCAN's missed by 12% and HISS's by 11%) and by up to 1.3 in ZnO, though changes over 0.2 eV within a host all had the right sign. Ten widths in GaN were within 11% on average, but their order was unreliable.", "cross_sections": "Missed badly. 30 of 44 got a value. The 16 that release under three times their relaxation energy were off by a median factor of 10, and by up to 10⁵. The other 14 were off by a median factor of about 6,000, and by up to 10¹⁰ or more, nearly all too low, as were all 7 at attractive centres.", "barriers": "Missed. The cross-sections' own had a value for only 11, which missed by 0.02 eV on average, or as much as their size. Of the 16 classical barriers on the curves, 8 were under 0.1 eV, and the rest were 0.12 to 2.3 eV. So a high barrier or a small cross-section here doesn't show that the real capture is slow."}, "known_error": "A random sample, of 69 levels of 25 defects, was repeated in HSE06 in a cell about twice as large, at one k-point. In gaps over 2 eV the levels moved by 0.3% of the gap on average, the relaxation energies by 1.5% of their mean and the barriers by 5% of theirs. In narrower gaps those were 1.3%, 7% and 27%, the last mostly in a few cases. Cross-sections typically moved under twofold, but at worst by over 10⁵ (in Ge). By the later, fuller set of those repeats, about one in nine distances between the minima, and one in seven Huang–Rhys factors, moved by 10% or more. Searching 26 crossings in all coordinates changed their barriers by about 20% of their mean, and lowered 5 by over 0.1 eV. In a small cell, VASP's HSE06 repeated 172 sums of the two relaxation energies to 0.3% of their mean in the wider gaps, and to 0.5% in the narrower. In one more it ended in another electronic state, and was 55% higher. A barrier that rests on an extended curve is rough. Searching 61 defects again, with three times the random moves, found a lower state at 7 of their 183 stable charges (4%).", "definitions": "Q is the mass-weighted distance along the straight line from the higher charge's minimum (x = 0) to the lower's (x = 1). A charge's relaxation energy is its energy at the other's structure above its own minimum. Its phonon energy is from the cell's curvature along Q about that minimum, and its Huang–Rhys factor counts the phonons in its relaxation. A barrier on the curves is the least classical energy at which the two states meet, with the carrier at its band's edge. Tunnelling or a crossing off the line can make a real activation energy far lower, and a repulsive centre's field adds to it. Marcus's is (released − λ)²/4λ, for the mean relaxation energy λ, where the two are within twofold. A capture is inverted if it releases more than the final charge's relaxation energy. Light's energies are vertical ones, between the level and that band's edge. They're given where they lie in the gap and both charges keep the carrier on the defect, and don't show that it glows. A width is at half height, for a Gaussian. It takes one vibration along the line for all those in the cell, and so is narrower than they would give wherever soft and stiff ones both take part. A cross-section is for direct capture by many phonons alone, into one final structure, and is the coefficient over √(3kT/m), with the density-of-states mass. It leaves out capture through excited or hydrogen-like states, other vibrations, Auger capture and light, so a real one can be far larger. The carrier is taken to be in its band, though many oxides trap holes by themselves. A host's atom between the sites, with an empty site beside it, has sometimes just swung aside by about 1 Å, with its bonds whole. A small v is a vacancy.", "notes_with_values_in_HSE06_unless_they_name_another_method": ["In this host HSE06 traps a hole with no defect, about 0.12 eV from its band's edge. So a defect binds one only by as much as its level is deeper than that.", "Some of these results are doubtful; see the notes after them."], "band_gap_eV": {"HSE06": 2.6, "DD-r²SCAN": 3.52, "HISS": 3.55, "r²SCAN": 1.67}, "level_above_valence_band_eV": {"HSE06": 2.26, "DD-r²SCAN": 2.51, "HISS": 2.73, "r²SCAN": 1.24}, "distance_between_the_minima_u½Å": {"HSE06": 7.37, "DD-r²SCAN": 7.44, "HISS": 7.65, "r²SCAN": 6.89}, "longest_move_of_an_atom_Å": {"HSE06": 1.32, "DD-r²SCAN": 1.35, "HISS": 1.4, "r²SCAN": 1.2}, "part_of_each_relaxation_energy_from_ions_beyond_the_cell_eV": 0.22, "states": [{"charge": -2, "net_spin_μB": 0, "structure_in_HSE06": "One O lies between the sites, with 1 O at 1.46 Å, 1 Mg at 1.97 Å and 1 In at 2.08 Å. One Mg lies 0.30 Å from a 6-fold site of In, with 6 O at 1.97 to 2.41 Å. A 6-fold site of In is empty, 3.44 Å from the O and 4.05 Å from the Mg. A 4-fold site of O is empty, 1.50 Å from the O and 2.41 Å from the Mg. The two empty sites are 2.18 Å apart. Those two atoms are 1.97 Å apart.", "relaxation_energy_eV": {"HSE06": 2.5, "DD-r²SCAN": 2.76, "HISS": 3.43, "r²SCAN": 1.09}, "phonon_energy_meV": {"HSE06": 56, "DD-r²SCAN": 56, "HISS": 60, "r²SCAN": 50}, "Huang_Rhys_factor": {"HSE06": 44.0, "DD-r²SCAN": 48.0, "HISS": 56.0, "r²SCAN": 20.0}}, {"charge": -3, "net_spin_μB": 1, "structure_in_HSE06": "One Mg lies on a 6-fold site of In, with 6 O at 2.07 to 2.25 Å. A 6-fold site of In is empty, 3.93 Å from the Mg.", "relaxation_is_a_rough_one_from_an_extended_curve_in": "HSE06, DD-r²SCAN, HISS and r²SCAN", "relaxation_energy_eV": {"HSE06": 4.14, "DD-r²SCAN": 4.37, "HISS": 4.78, "r²SCAN": 3.6}, "phonon_energy_meV": {"HSE06": 33, "DD-r²SCAN": 34, "HISS": 35, "r²SCAN": 32}, "Huang_Rhys_factor": {"HSE06": 120.0, "DD-r²SCAN": 120.0, "HISS": 130.0, "r²SCAN": 110.0}}], "electron_capture": {"reaction": "Mg_In–v_In(-2) + e⁻ → Mg_In–v_In(-3)", "centre": "repulsive", "energy_released_eV": {"HSE06": 0.34, "DD-r²SCAN": 1.01, "HISS": 0.81, "r²SCAN": 0.43}, "Marcus's_barrier_eV": {"HSE06": 0.67, "DD-r²SCAN": 0.46, "HISS": 0.66}, "absorbed_light_that_frees_the_carrier_eV": {"r²SCAN": 1.52}, "no_cross_section": "No usable electron–phonon coupling was obtained."}, "hole_capture": {"reaction": "Mg_In–v_In(-3) + h⁺ → Mg_In–v_In(-2)", "centre": "attractive", "energy_released_eV": {"HSE06": 2.26, "DD-r²SCAN": 2.51, "HISS": 2.73, "r²SCAN": 1.24}, "barrier_on_the_curves_eV": {"HSE06": 0.06, "DD-r²SCAN": 0.06, "r²SCAN": 0.03}, "Marcus's_barrier_eV": {"HSE06": 0.08, "DD-r²SCAN": 0.08, "HISS": 0.11}, "emitted_light_eV": {"r²SCAN": 0.15}, "no_cross_section": "No usable electron–phonon coupling was obtained."}, "agreement_between_methods": {"the_level_lies": {"in the gap's upper half": "HSE06, DD-r²SCAN, HISS and r²SCAN"}, "the_lower_barrier_on_the_curves_is": {"the hole's": "HSE06, DD-r²SCAN, HISS and r²SCAN"}, "the_electron's_capture_is": {"not inverted": "HSE06, DD-r²SCAN, HISS and r²SCAN"}, "the_hole's_capture_is": {"not inverted": "HSE06, DD-r²SCAN and HISS", "inverted": "r²SCAN"}, "range_of_λ_among_the_hybrids_as_percent_of_its_mean": 21}, "atoms_in_HSE06": {"orbital_that_takes_the_carrier": "By Löwdin's projections at x = 0.5 and one k-point, which can make like atoms differ, it has 47% on O1 (mostly p) and 37% on O2 (mostly p), and 1% on the half of the atoms that is furthest from the defect.", "bonds_and_near_distances_that_change_most_Å_from_-2_to_-3": ["O1–In2 3.386 → 2.211", "O2–O1 1.460 → 2.579", "O2–In1 2.695 → 2.182", "O1–In1 2.082 → 2.287", "O7–O10 3.637 → 3.819", "O2–Mg1 2.413 → 2.249", "O9–O7 4.762 → 4.899", "O7–O8 3.644 → 3.768", "O4–Mg1 2.011 → 2.125"], "columns": "atom | place at x = 0, in Å from the defect's middle | move to x = 1, in Å | moments at x = 0 and 1, in μB | Bader charges likewise", "nearest_atoms": ["O1 | -1.01 -0.81 -0.10 | 1.29 0.22 -0.19 | 0.00 0.85 | -0.76 -0.82", "O2 | -2.46 -0.87 0.01 | 0.21 -0.05 0.06 | 0.00 0.07 | -0.76 -1.34", "O3 | 0.41 1.45 -2.20 | 0.01 0.04 -0.03 | 0.00 0.01 | -1.41 -1.38", "O4 | -2.36 1.99 -2.38 | 0.03 -0.05 0.04 | 0.00 0.00 | -1.40 -1.38", "In1 | -0.57 -1.80 1.68 | -0.17 0.13 -0.23 | 0.00 0.01 | 1.95 1.97", "O5 | -1.89 1.88 0.38 | 0.02 -0.02 0.02 | 0.00 0.00 | -1.37 -1.38", "O6 | -1.92 -0.81 -2.74 | 0.04 -0.02 0.04 | 0.00 0.00 | -1.36 -1.37", "O7 | 0.78 -0.97 2.91 | -0.15 -0.10 -0.04 | 0.00 0.00 | -1.27 -1.29", "O8 | 3.27 -0.99 0.26 | 0.06 0.03 -0.01 | 0.00 0.01 | -1.28 -1.29", "O9 | 2.92 2.09 -0.05 | 0.02 0.02 -0.01 | 0.00 0.00 | -1.29 -1.29", "O10 | 3.25 1.70 3.02 | 0.01 -0.01 0.01 | 0.00 0.00 | -1.29 -1.29", "In2 | 1.99 -2.19 -0.85 | -0.13 0.15 0.05 | 0.00 0.01 | 1.92 1.97", "O11 | 0.16 2.01 2.58 | 0.02 -0.02 0.00 | 0.00 0.00 | -1.29 -1.29"]}, "curves_in_HSE06": {"columns": "x | Q in u½Å | the cell's energy in eV above its own minimum, of Mg_In–v_In(-2) | of Mg_In–v_In(-3). Brackets mark a point that the curve leaves out, as one charge's electrons are changing their state there or before it, and a dash one that wasn't obtained.", "points": ["-0.29 | -2.13 | 2.660 | (4.347)", "-0.23 | -1.68 | 1.449 | (3.137)", "-0.16 | -1.20 | 0.638 | (2.328)", "-0.10 | -0.76 | 0.230 | (1.921)", "0.00 | 0.00 | 0.000 | (1.693)", "0.10 | 0.74 | 0.144 | (1.838)", "0.20 | 1.47 | 0.477 | (2.167)", "0.30 | 2.21 | 0.890 | 1.827", "0.40 | 2.95 | 1.312 | 1.328", "0.50 | 3.69 | 1.695 | 0.950", "0.60 | 4.42 | 1.992 | 0.658", "0.70 | 5.16 | 2.169 | 0.421", "0.80 | 5.90 | 2.239 | 0.219", "0.90 | 6.63 | 2.255 | 0.064", "1.00 | 7.37 | 2.279 | 0.000", "1.15 | 8.50 | 2.472 | 0.197", "1.26 | 9.30 | (2.822) | 0.626", "1.38 | 10.17 | – | 1.407", "1.51 | 11.12 | – | 2.574"]}, "host_crystal": {"primitive_cell_Å": ["5.0785 5.0785 5.0785", "5.0785 -5.0785 -5.0785", "-5.0785 5.0785 -5.0785"], "supercell_matrix": [[-1, 1, 0], [-1, -1, -2], [-1, -2, -1]], "nearest_image_Å": 14.4, "means_over_directions_in_r²SCAN": {"optical_permittivity": 4.31, "static_permittivity": 10.5, "mean_longitudinal_optical_phonon_meV": 70}, "masses_of_one_band_and_valley_in_HSE06": {"electron": {"density_of_states": 0.22, "harmonic_mean": 0.22}, "hole": {"density_of_states": 5.0, "harmonic_mean": 4.4}}}, "notes_on_the_results": {"notes_with_values_in_HSE06_unless_they_name_another_method": ["This Mg_In–v_In(-2) lies 0.13 eV above the lowest that was found at that charge, and so is metastable. The level between the two charges' lowest states is at 2.39 eV from the valence band's edge.", "Mg_In–v_In(-2) is never the lowest charge (a negative U), by at least 0.16 eV: -1 and -3 are equal at 2.54 eV from the valence band's edge.", "At the other charge's structure Mg_In–v_In(-2) has a lower electronic state than the one whose values are given: by 1.08 eV in HSE06 (net spin 2 μB), 1.44 eV in DD-r²SCAN (net spin 2 μB), 1.72 eV in HISS (net spin 2 μB) and 0.59 eV in r²SCAN (net spin 2 μB).", "In the search for starts this pair at -2 and -3 lay above its separated parts at every Fermi level, so there it isn't bound, and would last only while they can't move.", "In HSE06, DD-r²SCAN and HISS an atom moves by over 0.6 Å, so one straight vibration describes the change only roughly.", "In r²SCAN a curve has a hump between the minima, so the straight line is a poor path, and its barriers, phonon energies and cross-sections may be far off."]}, "run_times": ["HSE06 relaxation and search for lower electronic states in our DFT code, 4 runs (159 atoms): 23 to 48 s each on one H100.", "HSE06 in our DFT code: both charges' relaxations, the points of both curves, and the searches for lower electronic states (159 atoms): 365 s on one H100.", "HSE06 relaxation of the perfect supercell, and band edges in the primitive cell, in our DFT code (160 atoms): 18 s on one H200.", "DD-r²SCAN in our DFT code: both charges' relaxations, the points of both curves, and the searches for lower electronic states (159 atoms): 512 s on one H100.", "DD-r²SCAN relaxation of the perfect supercell, and band edges in the primitive cell, in our DFT code (160 atoms): 17 s on one H100.", "HISS in our DFT code: both charges' relaxations, the points of both curves, and the searches for lower electronic states (159 atoms): 500 s on one H100.", "HISS relaxation of the perfect supercell, and band edges in the primitive cell, in our DFT code (160 atoms): 38 s on one H200.", "r²SCAN in our DFT code: both charges' relaxations, the points of both curves, and the searches for lower electronic states (159 atoms): 1,773 s on 32 vCPUs (AMD EPYC 9755).", "r²SCAN relaxation of the perfect supercell, and band edges in the primitive cell, in our DFT code (160 atoms): 28 s on 32 vCPUs (AMD EPYC)."]}